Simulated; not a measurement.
{"series": "Permittivity and gap: a (001) superlattice of rutile TiO₂ and SiO₂, stress-free", "what_changes": "the number of planes of each", "about": "These values are gathered from the members' own records, and the series may have further members that aren't given here. A pair of members is compared in the methods that have both. The methods disagree on it if two put it in opposite orders, each by more than any stated margin, and it's otherwise too close to tell if one is within that margin. Signs are counted likewise. A percentage is null where the mean size is within the margin. Agreement between methods doesn't show that they're right.", "quantities": [{"quantity": "1000 over the mean static permittivity", "methods_and_checks": [{"for": ["TiO₂ alone"], "about": "DFT in VASP at 0 K, in small ordered cells, from structures that the learned potential PET-MAD proposed. Each functional has its own relaxations. A ferroelectric cell's permittivity is that of one frozen domain. So a dopant or strain that makes it more polar can lower it here, and yet raise it at room temperature, by bringing the Curie point nearer. No such permittivity has a check against measurements. Of the checks against measurements that bear on such cells, r²SCAN+rVV10 passed 1 and missed 2, as the members' records say. Undoped rutile TiO₂ is much too soft here. Its permittivity in r²SCAN+rVV10 is about 270 along a and 440 along c, against a measured 90 and 167 at room temperature, and 115 and 251 at 4 K (Samara and Peercy). So it probably turns polar too readily with strain or dopants. In PBEsol even the stress-free crystal distorts, by its vibration at (½, ½, ¼), which the real one doesn't."}, {"for": ["7 and 1", "5 and 1", "3 and 1", "2 and 1", "1 and 1", "2 and 2", "3 and 3", "1 and 3"], "about": "DFT in VASP at 0 K, in small ordered cells, from structures that the learned potential PET-MAD proposed. Each functional has its own relaxations. A ferroelectric cell's permittivity is that of one frozen domain. So a dopant or strain that makes it more polar can lower it here, and yet raise it at room temperature, by bringing the Curie point nearer. No such permittivity has a check against measurements. Of the checks against measurements that bear on such cells, r²SCAN+rVV10 passed 1 and missed 2, as the members' records say. None was of a superlattice. Undoped rutile TiO₂ is much too soft here. Its permittivity in r²SCAN+rVV10 is about 270 along a and 440 along c, against a measured 90 and 167 at room temperature, and 115 and 251 at 4 K (Samara and Peercy). So it probably turns polar too readily with strain or dopants. In PBEsol even the stress-free crystal distorts, by its vibration at (½, ½, ¼), which the real one doesn't."}], "members": [{"member": "TiO₂ alone", "note": "Its own record lists a doubt.", "r²SCAN+rVV10": 3.1, "PBEsol": 2.1, "LDA": 4.1}, {"member": "7 and 1", "r²SCAN+rVV10": 8.9, "PBEsol": 7.9, "LDA": 8.9}, {"member": "5 and 1", "r²SCAN+rVV10": 10.8, "PBEsol": 9.7, "LDA": 10.9}, {"member": "3 and 1", "note": "By formal charges, its ions' shifts give a polarisation in µC/cm² of 19.3 in r²SCAN+rVV10, 21.9 in PBEsol and 20.3 in the LDA. Its own record lists a doubt.", "r²SCAN+rVV10": 17.4, "PBEsol": 16.4, "LDA": 18.1}, {"member": "2 and 1", "r²SCAN+rVV10": 17.0, "PBEsol": 18.2, "LDA": 17.7}, {"member": "1 and 1", "note": "Its own record lists a doubt.", "r²SCAN+rVV10": 16.9, "PBEsol": 6.4, "LDA": 11.7}, {"member": "2 and 2", "note": "By formal charges, its ions' shifts give a polarisation in µC/cm² of 0 in r²SCAN+rVV10, 6.3 in PBEsol and 0 in the LDA. Its own record lists a doubt.", "r²SCAN+rVV10": 6.1, "PBEsol": 3.7}, {"member": "3 and 3", "note": "By formal charges, its ions' shifts give a polarisation in µC/cm² of 16.8 in r²SCAN+rVV10, 18 in PBEsol and 18.5 in the LDA. Its own record lists a doubt.", "r²SCAN+rVV10": 29.1, "PBEsol": 28.5, "LDA": 32.0}, {"member": "1 and 3", "r²SCAN+rVV10": 46.1, "PBEsol": 41.7, "LDA": 44.6}]}, {"quantity": "the gap, in eV", "methods_and_checks": [{"for": ["TiO₂ alone"], "about": "DFT in VASP at 0 K, in small ordered cells, from structures that the learned potential PET-MAD proposed. Each functional has its own relaxations, but for the hybrids and any G₀W₀, which are on the r²SCAN+rVV10 structures. Of the checks against measurements that bear on such cells, HSE06 passed 1 and missed none, as the members' records say."}, {"for": ["7 and 1", "5 and 1", "3 and 1", "2 and 1", "1 and 1", "2 and 2", "3 and 3", "1 and 3"], "about": "DFT in VASP at 0 K, in small ordered cells, from structures that the learned potential PET-MAD proposed. Each functional has its own relaxations, but for the hybrids and any G₀W₀, which are on the r²SCAN+rVV10 structures. Of the checks against measurements that bear on such cells, HSE06 passed 1 and missed none, as the members' records say. None was of a superlattice."}], "members": [{"member": "TiO₂ alone", "note": "Its own record lists a doubt.", "r²SCAN+rVV10": 2.21, "PBEsol": 1.87, "LDA": 1.84, "HSE06": 3.4, "dielectric-dependent hybrid": 3.0, "G₀W₀": 3.56}, {"member": "7 and 1", "r²SCAN+rVV10": 2.13, "PBEsol": 1.79, "LDA": 1.72, "HSE06": 3.34, "dielectric-dependent hybrid": 3.05}, {"member": "5 and 1", "r²SCAN+rVV10": 2.12, "PBEsol": 1.77, "LDA": 1.72, "HSE06": 3.34, "dielectric-dependent hybrid": 3.07}, {"member": "3 and 1", "note": "Its own record lists a doubt.", "r²SCAN+rVV10": 2.05, "PBEsol": 1.67, "LDA": 1.62, "HSE06": 3.26, "dielectric-dependent hybrid": 3.07}, {"member": "2 and 1", "r²SCAN+rVV10": 1.82, "PBEsol": 1.48, "LDA": 1.36, "HSE06": 3.08, "dielectric-dependent hybrid": 2.89}, {"member": "1 and 1", "note": "Its own record lists a doubt.", "r²SCAN+rVV10": 1.48, "PBEsol": 1.08, "LDA": 1.04, "HSE06": 2.7, "dielectric-dependent hybrid": 2.73, "G₀W₀": 3.18}, {"member": "2 and 2", "note": "Its own record lists a doubt.", "r²SCAN+rVV10": 2.02, "PBEsol": 1.6, "LDA": 1.52, "HSE06": 3.35, "dielectric-dependent hybrid": 3.3}, {"member": "3 and 3", "note": "Its own record lists a doubt.", "r²SCAN+rVV10": 2.05, "PBEsol": 1.69, "LDA": 1.64, "HSE06": 3.34, "dielectric-dependent hybrid": 3.39}, {"member": "1 and 3", "r²SCAN+rVV10": 2.22, "PBEsol": 1.74, "LDA": 1.69, "HSE06": 3.64, "dielectric-dependent hybrid": 4.08}], "agreement": {"margin": 0.02, "all methods": {"on_each_member's_sign": {"agree": 9, "disagree": 0}, "on_each_pair's_order": {"agree": 18, "disagree": 13, "too_close_to_tell": 5}}, "PBEsol against r²SCAN+rVV10": {"on_each_member's_sign": {"agree": 9, "disagree": 0}, "on_each_pair's_order": {"agree": 31, "disagree": 2, "too_close_to_tell": 3}, "mean_difference": -0.379, "mean_absolute_difference_as_percent_of_the_mean_size": 18.8, "mean_absolute_difference_in_changes_between_members_as_percent_of_their_mean_size": 21.5}, "LDA against r²SCAN+rVV10": {"on_each_member's_sign": {"agree": 9, "disagree": 0}, "on_each_pair's_order": {"agree": 31, "disagree": 2, "too_close_to_tell": 3}, "mean_difference": -0.439, "mean_absolute_difference_as_percent_of_the_mean_size": 21.8, "mean_absolute_difference_in_changes_between_members_as_percent_of_their_mean_size": 24.2}, "HSE06 against r²SCAN+rVV10": {"on_each_member's_sign": {"agree": 9, "disagree": 0}, "on_each_pair's_order": {"agree": 27, "disagree": 1, "too_close_to_tell": 8}, "mean_difference": 1.26, "mean_absolute_difference_as_percent_of_the_mean_size": 62.7, "mean_absolute_difference_in_changes_between_members_as_percent_of_their_mean_size": 33.5}, "dielectric-dependent hybrid against r²SCAN+rVV10": {"on_each_member's_sign": {"agree": 9, "disagree": 0}, "on_each_pair's_order": {"agree": 21, "disagree": 10, "too_close_to_tell": 5}, "mean_difference": 1.16, "mean_absolute_difference_as_percent_of_the_mean_size": 57.9, "mean_absolute_difference_in_changes_between_members_as_percent_of_their_mean_size": 145.5}, "G₀W₀ against r²SCAN+rVV10": {"on_each_member's_sign": {"agree": 2, "disagree": 0}, "on_each_pair's_order": {"agree": 1, "disagree": 0}, "mean_difference": 1.53, "mean_absolute_difference_as_percent_of_the_mean_size": 82.7, "mean_absolute_difference_in_changes_between_members_as_percent_of_their_mean_size": 47.9}}}, {"quantity": "1000 over the static permittivity normal to the layers", "methods_and_checks": ["DFT in VASP at 0 K, in small ordered cells, from structures that the learned potential PET-MAD proposed. Each functional has its own relaxations. A ferroelectric cell's permittivity is that of one frozen domain. So a dopant or strain that makes it more polar can lower it here, and yet raise it at room temperature, by bringing the Curie point nearer. No such permittivity has a check against measurements. Of the checks against measurements that bear on such cells, r²SCAN+rVV10 passed 1 and missed 2, as the members' records say. None was of a superlattice. Undoped rutile TiO₂ is much too soft here. Its permittivity in r²SCAN+rVV10 is about 270 along a and 440 along c, against a measured 90 and 167 at room temperature, and 115 and 251 at 4 K (Samara and Peercy). So it probably turns polar too readily with strain or dopants. In PBEsol even the stress-free crystal distorts, by its vibration at (½, ½, ¼), which the real one doesn't."], "members": [{"member": "7 and 1", "r²SCAN+rVV10": 7.7, "PBEsol": 6.2, "LDA": 7.4}, {"member": "5 and 1", "r²SCAN+rVV10": 8.9, "PBEsol": 7.0, "LDA": 8.7}, {"member": "3 and 1", "note": "By formal charges, its ions' shifts give a polarisation in µC/cm² of 19.3 in r²SCAN+rVV10, 21.9 in PBEsol and 20.3 in the LDA. Its own record lists a doubt.", "r²SCAN+rVV10": 12.0, "PBEsol": 9.9, "LDA": 11.7}, {"member": "2 and 1", "r²SCAN+rVV10": 19.0, "PBEsol": 19.1, "LDA": 18.9}, {"member": "1 and 1", "note": "Its own record lists a doubt.", "r²SCAN+rVV10": 8.0, "LDA": 4.8}, {"member": "2 and 2", "note": "By formal charges, its ions' shifts give a polarisation in µC/cm² of 0 in r²SCAN+rVV10, 6.3 in PBEsol and 0 in the LDA. Its own record lists a doubt.", "r²SCAN+rVV10": 38.4, "PBEsol": 36.8, "LDA": 38.2}, {"member": "3 and 3", "note": "By formal charges, its ions' shifts give a polarisation in µC/cm² of 16.8 in r²SCAN+rVV10, 18 in PBEsol and 18.5 in the LDA. Its own record lists a doubt.", "r²SCAN+rVV10": 45.7, "PBEsol": 44.3, "LDA": 45.8}, {"member": "1 and 3", "r²SCAN+rVV10": 62.2, "PBEsol": 60.3, "LDA": 61.7}]}, {"quantity": "the permittivity between fields of ±1 MV/cm normal to the layers", "methods_and_checks": ["DFT in VASP at 0 K, in small ordered cells, from structures that the learned potential PET-MAD proposed. Each functional has its own relaxations. Of the checks against measurements that bear on such cells, r²SCAN+rVV10 passed none and missed 1, as the members' records say. None was of a superlattice."], "members": [{"member": "7 and 1", "r²SCAN+rVV10": 125.0, "PBEsol": 146.0, "LDA": 128.0}, {"member": "5 and 1", "r²SCAN+rVV10": 108.0, "PBEsol": 130.0, "LDA": 110.0}, {"member": "3 and 1", "note": "Its own record lists a doubt.", "r²SCAN+rVV10": 81.4, "PBEsol": 95.9, "LDA": 83.2}, {"member": "2 and 1", "r²SCAN+rVV10": 52.9, "PBEsol": 52.3, "LDA": 53.1}, {"member": "1 and 1", "note": "Its own record lists a doubt.", "r²SCAN+rVV10": 113.0, "PBEsol": 174.0, "LDA": 146.0}, {"member": "2 and 2", "note": "Its own record lists a doubt.", "r²SCAN+rVV10": 26.0, "PBEsol": 27.2, "LDA": 26.2}, {"member": "3 and 3", "note": "Its own record lists a doubt.", "r²SCAN+rVV10": 21.8, "PBEsol": 22.6, "LDA": 21.8}, {"member": "1 and 3", "r²SCAN+rVV10": 16.1, "PBEsol": 16.6, "LDA": 16.2}], "agreement": {"margin": 3.8, "all methods": {"on_each_member's_sign": {"agree": 8, "disagree": 0}, "on_each_pair's_order": {"agree": 27, "disagree": 1}}, "PBEsol against r²SCAN+rVV10": {"on_each_member's_sign": {"agree": 8, "disagree": 0}, "on_each_pair's_order": {"agree": 27, "disagree": 1}, "mean_difference": 15.1, "mean_absolute_difference_as_percent_of_the_mean_size": 22.3, "mean_absolute_difference_in_changes_between_members_as_percent_of_their_mean_size": 41.0}, "LDA against r²SCAN+rVV10": {"on_each_member's_sign": {"agree": 8, "disagree": 0}, "on_each_pair's_order": {"agree": 27, "disagree": 1}, "mean_difference": 5.04, "mean_absolute_difference_as_percent_of_the_mean_size": 7.4, "mean_absolute_difference_in_changes_between_members_as_percent_of_their_mean_size": 16.9}}}]}